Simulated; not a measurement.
{"formula": "Ca2CoPt4Ge3", "space_group": "P-4m2", "property": "plasma frequency and Fermi velocity", "method": {"name": "r²SCAN", "program": "The DFT code and BoltzTraP2 26.3.1", "known_error": "In our tests on 28 metals, its plasma frequencies missed the measured ones by 13% in the median and were mostly too high, most of all in the magnets Fe and FeSn, at 1.7 and 2.6 times the measured."}, "notes": ["BoltzTraP2 interpolated the bands from 429 irreducible k-points. The sums over the Fermi surface are at 300 K, without spin–orbit coupling. The plasma frequency is Drude's, unscreened. All electrons are taken to have one mean free path λ, which isn't calculated. Correlations that make electrons heavier are left out.", "These are the figures of the magnetic order that is given, and can change much with that order.", "The remaining notes are on the crystal's structure and ground state.", "r²SCAN puts the magnetic metals Cr, Fe and Co too low in energy beside many of their compounds, so one that has been made can seem unstable, most of all where that element is among its competing phases.", "r²SCAN can give a metal moments that are too large, or that the real one lacks, and can choose the wrong order."], "caution": "The crystal's structure or ground state is in some doubt; see the notes after the results.", "structure": {"cell": {"a": 4.157, "c": 10.542}, "sites": [["Ca", "2g", 0, 0.5, 0.2444], ["Co", "1a", 0, 0, 0], ["Pt", "1c", 0.5, 0.5, 0.5], ["Pt", "1d", 0, 0, 0.5], ["Pt", "2g", 0, 0.5, 0.8669], ["Ge", "1b", 0.5, 0.5, 0], ["Ge", "2g", 0, 0.5, 0.6379]], "relaxed_in": "r²SCAN", "starting_structure": "a calculated one from the Alexandria database"}, "values": {"plasma_frequency_eV": 3.35, "rms_fermi_velocity_1e5_m_per_s": 3.69, "resistivity_times_mean_free_path_1e-16_ohm_m2": 17.4, "lowest_plasma_frequency_eV": 1.94, "highest_plasma_frequency_eV": 3.87, "resistivity_times_mean_free_path_along_best_axis_1e-16_ohm_m2": 12.9, "resistivity_times_mean_free_path_along_worst_axis_1e-16_ohm_m2": 55.4}, "ground_state": {"method": "r²SCAN", "program": "dft", "energy_above_hull_meV_per_atom": 44, "magnetic_order": "antiferromagnetic", "kind_of_order_is_decided_in_this_method": false}, "notes_on_the_results": {"notes": ["The plasma frequency is 3.87 eV in the ab plane and 1.94 along c, with a root mean square of 3.35. On their own k-mesh, these sums have 0.58 states per eV and atom at the Fermi level.", "The resistivity times λ is 12.9 × 10⁻¹⁶ Ω m² in the ab plane and 55.4 along c, with a harmonic mean of 17.4.", "The remaining notes are on the crystal's structure and ground state.", "The magnetic order is undecided, since the lowest states are too close to rank with confidence."]}, "run_times": {"this_property": ["r²SCAN single point with band energies, 8 runs (20 atoms, 288 k-points, spin-polarised): from 47 s (bands at 40 k-points) to 4.2 min (bands at 320 k-points) on 16 vCPUs, summing to 19 min.", "BoltzTraP2, band interpolation and Boltzmann transport, 4 runs (20 atoms, 28 bands): from 6 s (40 irreducible k-points) to 8 s (429 irreducible k-points) on 4 vCPUs (AMD EPYC), summing to 28 s.", "Together these used 5.2 vCPU-hours."]}}